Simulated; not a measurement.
{"subject": "InGaZnO₄ with Ta on 6.25% of the Zn sites (7.7×10²⁰ cm⁻³)", "series": ["Dopants on 6.25% of the Zn sites of InGaZnO₄ (7.7×10²⁰ cm⁻³)", "Ta on Zn in InGaZnO₄"], "host": {"name": "InGaZnO₄", "space_group": "R3m", "conventional_vectors_ang": {"a": [-1.655, 2.867, 0.0], "b": [3.311, 0.0, 0.0], "c": [0.0, 0.0, -25.765]}, "about": "Its lattice was relaxed beforehand in our DFT code, with r²SCAN. It's a crystal with its Ga and Zn in separate layers. Real IGZO has those mixed, and in transistors is mostly amorphous.", "conduction_edge_at": "Γ", "valence_edge_at": "0.33 of the way from Γ to Z"}, "cell": {"about": "One neutral dopant in a periodic cell with the undoped lattice, so the dopants form an ordered array, all of them substitutional, with no pairs, clusters or compensating defects. It doesn't show whether so much can be dissolved, or how much of it would be active in a real sample. In particular, one neutral dopant can't form a negative DX centre by taking another's electron.", "formula": "Zn15In16Ga16O64Ta", "nearest_dopants_apart_ang": 11.5, "vectors_ang": [[-6.621, 3.823, 8.588], [6.621, 3.823, 8.588], [0.0, 7.646, -8.588]]}, "structure": {"method": "r²SCAN in VASP 6.6.1 (our patched build), on a k-mesh of 3×3×3, through Γ, with our own optimiser. PBEsol first relaxed 7 starts with no symmetry in a cell of 63 atoms: the dopant on its site, with its neighbours moved out or in, with a bond broken in either of two ways, and shaken. r²SCAN then relaxed the lowest few there, each with the symmetry that it nearly had, and the best once more with no symmetry and a bond stretched. That search was repeated in a cell of 28 atoms, where free electrons cost more, and its best form, if new, was tried too. The lowest, and up to five others that might be lower at this concentration, were then relaxed in this cell. A form with less symmetry is taken only if it's lower by about 0.03 eV. In r²SCAN, a dopant whose valence differs from the replaced atom's began with a moment, and unless one is given lost it, or was lower without it. A hybrid's own relaxation, which wasn't run, might trap a carrier that this leaves free.", "known_error": "The search can miss a lower form for a dopant with two or more spare electrons. ", "site": "Zn site, beside 4 O", "point_group": "3m", "keeps_the_site's_symmetry": true, "dopant's_move_ang": 0.02, "atoms'_largest_offset_from_that_point_group_ang": 0.003, "bonds_ang": ["O 1.875", "O 1.875", "O 1.876", "O 1.883"], "the_replaced_atom's_bonds_ang": ["O 1.969", "O 1.993", "O 1.993", "O 1.993"], "atoms_near_the_dopant_ang": ["Ta 0.000 0.000 0.000", "O 1.592 -0.919 0.371", "O 0.000 1.838 0.371", "O -1.592 -0.919 0.376", "O -0.001 -0.001 -1.883", "O 0.001 0.000 2.319", "Ga -1.661 -0.959 2.743", "Ga 1.660 -0.959 2.746", "Ga 0.000 1.917 2.746", "Zn 1.740 2.935 -0.018", "Zn -1.672 -2.974 -0.018", "Zn -1.740 2.935 -0.019", "Zn -3.412 0.039 -0.018", "Zn 1.672 -2.974 -0.019", "Zn 3.412 0.039 -0.019", "In 1.714 -0.990 -3.128", "In 0.000 1.980 -3.128", "In -1.715 -0.990 -3.129", "O -1.640 -2.834 -1.966", "O -3.274 -0.004 -1.966", "O 1.634 2.837 -1.967", "O -1.634 2.838 -1.967", "O 1.640 -2.834 -1.967", "O 3.275 -0.003 -1.967", "O 0.000 -3.836 0.559", "O 3.322 1.918 0.559", "O -3.322 1.918 0.559", "O -1.595 2.832 2.437", "O 1.655 -2.797 2.437", "O 1.595 2.832 2.437", "O 3.250 -0.035 2.438", "O -1.656 -2.798 2.438", "O -3.251 -0.035 2.438"]}, "lattice_strain": {"method": "r²SCAN in VASP 6.6.1 (our patched build): the doped cell's stress, less the undoped cell's and corrected for the plane waves' cutoff and the forces left on its atoms, over the host's stiffness. This is the strain that would free the cell, to first order, averaged over the dopant's orientations. It includes the free carriers' own effect. The bands below are at the undoped lattice, and the gap's further change is the undoped host's under this strain, in r²SCAN.", "known_error": "Against measured lattices, for 17 dopants in Si, Ge, diamond, GaAs, GaSb and two oxides, the median error in the strain over the dopants' density was 0.25 Å³, or 9%, with every sign right, which passed our check. In those oxides, Nb's in SrTiO₃ was 1% too large, and Sn's in In₂O₃ 37% too small. It has no layered host.", "mean_linear_strain_percent": 0.525, "by_axis_percent": {"across c": 0.317, "along c": 0.941}, "linear_strain_over_the_dopants'_density_ang3": 6.85, "gap's_further_change_eV": -0.071}, "bands": {"method": "Each method is a self-consistent run in VASP 6.6.1 (our patched build) on the structure above, with a Gaussian smearing of 0.08 eV and no spin–orbit coupling. Our own script unfolds its orbitals by projecting them on the host's Bloch states. A doped cell's band edge is where most of the weight of the host's edge state has gone, so the dopant's own states may lie in the gap beyond it. Where the dopant splits degenerate states, an edge or valley is the mean of those that fold onto one k-point of the cell. Changes are from the same cell with no dopant, and an edge's own shift is against the mean potential at the cores of the host's atoms beyond the dopant's neighbours. A share on an atom is that of the weight within all the atoms' spheres. Carriers count as free where over half of their orbital (or 35%, if that gives a whole number of them) lies on the host's few states nearest the edge, or nearly all on its nearest dozen, and the edge itself holds some. Two filled orbitals that share one such state evenly count as one. The plane waves reach 430 eV, with the PAW files Ga_d_GW, In_d_GW, O_GW, Ta_pv and Zn_GW. The undoped host's Fermi surface for that many carriers comes from fine k-meshes of its primitive cell, in the same method, at 0 K, and gives the rigid bands' values. The unfolded band's shift and slope at 2 pairs of k-points then give the values with the dopant, and those with the same carriers in a uniform background in its place. Those points lie away from the array's Bragg planes, on HSE06's surface for the nearest of 0.5, 1, 2 or 3 carriers in the cell. An ordered array also slows an orbital just by mixing in the host's states that it folds nearby, as a random alloy wouldn't. So the slope is divided by that which the same mixture of up to 14 of the nearest would have in the rigid bands. The Fermi level and the edges keep the array's repulsion between those states, except among nearly level ones, whose mean is taken. The optical mass is ne²/ε₀ωp², with ωp unscreened, so a measured plasma edge lies lower by about √ε∞. It has no enhancement by phonons. None of these functionals has the carriers' dynamical screening, which narrows a real doped crystal's gap, and only the hybrid has part of their exchange. The absorption edge is the lowest vertical transition that the carriers don't block, whether or not it's allowed, with no excitons or band tails. The band that holds no carriers is taken to shift as its edge does. The array folds host states near the conduction edge onto each other, and the dopant's self-consistent potential mixes them. The scattering potential is the root-mean-square matrix element between those that first become nearly level, about 1.09 eV from the edge and 0.60 Å⁻¹ apart, times the cell's volume. Where a second band is nearly level at the same wavevector, the mean includes the element with it too, which may be zero by symmetry. In the Born approximation the rate of scattering between them goes as its square. It isn't a mobility, and says nothing of scattering between other states. It's left out where the dopant mixes them strongly with further levels. Levels are from the doped cell's valence edge, and their ranges are over the k-points that were run. The dopant's own are the states with over a quarter of their weight on it, within the energies that were looked at.", "known_error": "The masses missed our check against measured plasma energies: for 10 pairs of host and dopant, HSE06's median error was 32%, and the meta-GGAs' 19 to 34%. In HSE06, Mo in In₂O₃ got no mass, and counts as a miss. P in Ge was within 1%, Sn in In₂O₃ about 10% too light, C in GaAs 45% too heavy, and Nb in SrTiO₃ 65% too light. Two labs' masses for Al in ZnO themselves differ by a factor of 1.8. The rise of the absorption edge, or of the Fermi level over the valence edge, missed our check: for 10 donors in oxides and GaN, HSE06's was always above the measured one, by a median of 0.24 eV, or 82%, and the meta-GGAs' by 0.23 to 0.29 eV. It had the right order in 39 of the 41 pairs of one lab's samples that differ by over 0.05 eV. The gap's narrowing by carriers missed our check: for Si in β-Ga₂O₃ and Zn in GaAs, HSE06 gave only about 12% of that inferred from measurements, and the meta-GGAs about 5%. In our tests on F in ZnO and Al in Si, a cutoff of 620 eV with finer grids moved the meta-GGAs' change of gap, Fermi level and mass by at most 1%. For Al in 54 atoms of Si, a finer k-mesh moved HSE06's by 3%, 1% and under 1%. The array's shape matters. For 147 dopants in two shapes of cell, scaled to one concentration, r²SCAN's change of gap differed by a median of 0.012 eV (28% of it), and for one in ten by over 0.04 eV, or more than its own size. Between two shapes of cell, for 120 donors and acceptors in r²SCAN, the dopant's effect on the Fermi level differed by a median of 0.006 eV (2% of its depth), and for one in ten by over 0.04 eV (9%). Its effect on the mass differed by under 4% of the mass for nine in ten.", "r²SCAN, a meta-GGA": {"k_mesh": "3×3×3, through Γ", "spin": "It was run without spin.", "outcome": "Each dopant gives 3 free electrons to the host's conduction band, or 2.3×10²¹ cm⁻³.", "undoped_gap_eV": 1.746, "gap_change_eV": -0.007, "conduction_edge": {"shift_eV": -0.078, "weight_kept_percent": 99, "on_the_dopant_percent": 0.4}, "valence_edge": {"shift_eV": -0.071, "weight_kept_percent": 75, "on_the_dopant_percent": 0.1}, "free_electrons": {"with_the_dopant": {"fermi_level_above_the_conduction_edge_eV": 1.699, "fermi_level_above_the_valence_edge_eV": 3.438, "absorption_edge's_rise_eV": 1.709, "optical_mass_in_electron_masses": 0.621, "unscreened_plasma_energy_eV": 2.26}, "undoped_in_a_uniform_background": {"gap_change_eV": 0.001, "fermi_level_above_the_conduction_edge_eV": 1.742, "absorption_edge's_rise_eV": 1.761, "optical_mass_in_electron_masses": 0.602, "unscreened_plasma_energy_eV": 2.3}, "undoped_with_rigid_bands": {"fermi_level_above_the_conduction_edge_eV": 1.729, "absorption_edge's_rise_eV": 1.746, "optical_mass_in_electron_masses": 0.604, "optical_mass_by_axis": {"across c": 0.512, "along c": 0.939}, "unscreened_plasma_energy_eV": 2.29, "states_at_the_fermi_level_per_eV_cm3": 2.7e+21}}, "band_at_the_fermi_surface": {"slope_over_the_undoped_band's": 0.97, "at_each_pair_of_k_points": [0.97, 0.98], "with_only_the_seven_nearest_put_down_to_the_array": 0.97, "with_the_array's_own_slowing": 0.96, "weight_kept_percent": 94, "on_the_dopant_percent": 1.7, "mostly_in_its_shell": "d", "on_the_replaced_atom_when_undoped_percent": 0.5}, "scattering_potential_for_electrons_eV_ang3": 27.0, "dopant's_own_levels": [{"shell": "d", "lies": "in the conduction band", "mean_eV": 4.07, "range_eV": [3.99, 4.17], "filled_percent": 0, "on_the_dopant_percent": 56}], "energies_looked_at_eV": [-1.2, 5.2]}, "TASK, a meta-GGA made for band gaps": {"k_mesh": "3×3×3, through Γ", "spin": "It was run without spin.", "outcome": "Each dopant gives 3 free electrons to the host's conduction band, or 2.3×10²¹ cm⁻³.", "undoped_gap_eV": 2.67, "gap_change_eV": -0.07, "conduction_edge": {"shift_eV": -0.144, "weight_kept_percent": 98, "on_the_dopant_percent": 0.5}, "valence_edge": {"shift_eV": -0.073, "weight_kept_percent": 76, "on_the_dopant_percent": 0.1}, "free_electrons": {"with_the_dopant": {"fermi_level_above_the_conduction_edge_eV": 1.613, "fermi_level_above_the_valence_edge_eV": 4.213, "absorption_edge's_rise_eV": 1.566, "optical_mass_in_electron_masses": 0.659, "unscreened_plasma_energy_eV": 2.19}, "undoped_in_a_uniform_background": {"gap_change_eV": -0.054, "fermi_level_above_the_conduction_edge_eV": 1.669, "absorption_edge's_rise_eV": 1.639, "optical_mass_in_electron_masses": 0.601, "unscreened_plasma_energy_eV": 2.3}, "undoped_with_rigid_bands": {"fermi_level_above_the_conduction_edge_eV": 1.644, "absorption_edge's_rise_eV": 1.667, "optical_mass_in_electron_masses": 0.607, "optical_mass_by_axis": {"across c": 0.505, "along c": 1.01}, "unscreened_plasma_energy_eV": 2.29, "states_at_the_fermi_level_per_eV_cm3": 2.7e+21}}, "band_at_the_fermi_surface": {"slope_over_the_undoped_band's": 0.92, "at_each_pair_of_k_points": [0.91, 0.93], "with_only_the_seven_nearest_put_down_to_the_array": 0.92, "with_the_array's_own_slowing": 0.91, "weight_kept_percent": 84, "on_the_dopant_percent": 6.6, "mostly_in_its_shell": "d", "on_the_replaced_atom_when_undoped_percent": 0.5}, "scattering_potential_for_electrons_eV_ang3": 38.0, "dopant's_own_levels": [{"shell": "d", "lies": "in the conduction band", "mean_eV": 4.53, "range_eV": [4.5, 4.57], "filled_percent": 0, "on_the_dopant_percent": 68}], "energies_looked_at_eV": [-1.2, 6.1]}, "LAK, a meta-GGA made for gaps and bonding": {"k_mesh": "3×3×3, through Γ", "spin": "It was run without spin.", "outcome": "Each dopant gives 3 free electrons to the host's conduction band, or 2.3×10²¹ cm⁻³.", "undoped_gap_eV": 1.978, "gap_change_eV": 0.009, "conduction_edge": {"shift_eV": -0.06, "weight_kept_percent": 99, "on_the_dopant_percent": 0.5}, "valence_edge": {"shift_eV": -0.069, "weight_kept_percent": 76, "on_the_dopant_percent": 0.1}, "free_electrons": {"with_the_dopant": {"fermi_level_above_the_conduction_edge_eV": 1.668, "fermi_level_above_the_valence_edge_eV": 3.655, "absorption_edge's_rise_eV": 1.684, "optical_mass_in_electron_masses": 0.614, "unscreened_plasma_energy_eV": 2.27}, "undoped_in_a_uniform_background": {"gap_change_eV": 0.03, "fermi_level_above_the_conduction_edge_eV": 1.708, "absorption_edge's_rise_eV": 1.746, "optical_mass_in_electron_masses": 0.594, "unscreened_plasma_energy_eV": 2.31}, "undoped_with_rigid_bands": {"fermi_level_above_the_conduction_edge_eV": 1.702, "absorption_edge's_rise_eV": 1.709, "optical_mass_in_electron_masses": 0.595, "optical_mass_by_axis": {"across c": 0.508, "along c": 0.904}, "unscreened_plasma_energy_eV": 2.31, "states_at_the_fermi_level_per_eV_cm3": 2.7e+21}}, "band_at_the_fermi_surface": {"slope_over_the_undoped_band's": 0.97, "at_each_pair_of_k_points": [0.97, 0.97], "with_only_the_seven_nearest_put_down_to_the_array": 0.97, "with_the_array's_own_slowing": 0.96, "weight_kept_percent": 94, "on_the_dopant_percent": 1.9, "mostly_in_its_shell": "d", "on_the_replaced_atom_when_undoped_percent": 0.5}, "scattering_potential_for_electrons_eV_ang3": 31.0, "dopant's_own_levels": [{"shell": "d", "lies": "in the conduction band", "mean_eV": 4.24, "range_eV": [4.16, 4.36], "filled_percent": 0, "on_the_dopant_percent": 57}], "energies_looked_at_eV": [-1.2, 5.5]}, "no_result": {"HSE06": "It wasn't run in this cell."}, "agreement": "The methods agree on the number of free carriers. At the undoped lattice the gap changes by no more than 0.01 eV in r²SCAN and LAK, and narrows in TASK. Against the rigid bands', the optical mass changes by no more than 8% in r²SCAN and LAK, and rises in TASK. That difference may be due to the correction for the array, rather than to the functionals."}, "run_times": ["PBEsol relaxation of a doped cell in VASP, 14 runs (28 to 63 atoms): 106 to 1,637 s each on 8 vCPUs (AMD EPYC).", "r²SCAN relaxation of a doped cell in VASP, 18 runs (28 to 112 atoms): 359 to 27,708 s each on 32 vCPUs (AMD EPYC, Intel Xeon).", "r²SCAN relaxation of a doped cell in VASP (28 atoms): 881 s on 8 vCPUs (Intel Xeon).", "r²SCAN relaxation of a doped cell in VASP (28 atoms): 1,314 s on 16 vCPUs (Intel Xeon).", "r²SCAN bands of the doped cell in VASP (112 atoms): 3,029 s on 32 vCPUs (AMD EPYC).", "r²SCAN bands of the undoped cell in VASP (112 atoms): 2,329 s on 32 vCPUs (AMD EPYC).", "r²SCAN bands of the undoped cell with carriers in a uniform background in VASP (112 atoms): 1,727 s on 32 vCPUs (Intel Xeon).", "TASK bands of the doped cell in VASP (112 atoms): 7,726 s on 32 vCPUs (AMD EPYC).", "TASK bands of the undoped cell in VASP (112 atoms): 3,036 s on 32 vCPUs (AMD EPYC).", "TASK bands of the undoped cell with carriers in a uniform background in VASP (112 atoms): 2,886 s on 32 vCPUs (AMD EPYC).", "LAK bands of the doped cell in VASP (112 atoms): 3,477 s on 32 vCPUs (AMD EPYC).", "LAK bands of the undoped cell in VASP (112 atoms): 2,937 s on 32 vCPUs (AMD EPYC).", "LAK bands of the undoped cell with carriers in a uniform background in VASP (112 atoms): 1,877 s on 32 vCPUs (AMD EPYC).", "r²SCAN stress of the doped cell in VASP (112 atoms): 4,319 s on 32 vCPUs (AMD EPYC).", "r²SCAN stress of the undoped cell in VASP (112 atoms): 1,818 s on 32 vCPUs (AMD EPYC)."]}